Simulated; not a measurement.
{"formula": "YMg5Pt6", "space_group": "P2/m", "property": "Bader charges", "method": {"name": "r²SCAN, with Bader's analysis of the density", "program": "our DFT code", "known_error": "In our tests on over 100 crystals, our DFT code's and VASP's mean charges of an element differed by 0.01 e in the median, and by about 0.3 e at most, in perchlorates, where our DFT code's match a calculation with all the electrons."}, "notes": ["Sites are numbered by element in the order of the structure's list, and are given only where an element's atoms differ by 0.05 e or more.", "A Bader charge is not an oxidation state: in a salt it's usually smaller, and in an alloy it also counts how the atoms share the space.", "Our own script averages the atoms' charges, and gives any maximum of the density on a bond between two like atoms of a non-metal or metalloid to those atoms.", "Electrons between the atoms, as in an electride, count as an atom's unless the density has a maximum there.", "The values leave out spin–orbit coupling."], "structure": {"cell": {"a": 4.699, "b": 6.077, "c": 7.024, "beta": 99.59}, "sites": [["Y", "1a", 0, 0, 0], ["Mg", "1b", 0, 0.5, 0], ["Mg", "2m", 0.3465, 0, 0.6621], ["Mg", "2n", 0.3401, 0.5, 0.6702], ["Pt", "2j", 0.5, 0.2627, 0], ["Pt", "4o", 0.1637, 0.2584, 0.3417]], "relaxed_in": "r²SCAN", "starting_structure": "a calculated one from the Alexandria database"}, "values": {"mean_charges_e": {"Y": 1.71, "Mg": 1.62, "Pt": -1.63}, "charges_of_unlike_sites_e": {"Pt1": -1.67, "Pt2": -1.62}, "mean_basin_volumes_Å3": {"Y": 12.9, "Mg": 5.3, "Pt": 26.4}}, "ground_state": {"method": "r²SCAN", "program": "our DFT code", "energy_above_hull_meV_per_atom": 47, "magnetic_order": "none"}, "notes_on_the_results": {"notes": ["The remaining notes are on the crystal's structure and ground state.", "Started from a learned potential's guess instead, DFT relaxes the crystal into another form, with space group Cmmm and 16.44 Å³ per atom, which is 4 meV per atom lower."]}, "run_times": {"this_property": ["Our DFT code, r²SCAN single point with Bader charges (12 atoms, 432 k-points): 19 s on 16 vCPUs (AMD EPYC)."]}}